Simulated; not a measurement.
{"formula": "LaAuAl5", "space_group": "P4/mmm", "property": "Mössbauer parameters", "of": {"nucleus": "197Au"}, "method": {"name": "r²SCAN", "program": "dft", "known_error": "Those of linear gold(I) were 11 to 38% too small, and those of square-planar gold(III) up to 1.9 mm/s off, most of all where the measured one is near zero."}, "notes": ["Spin–orbit coupling is left out, which can move the gradients at and beside Au. In our tests it moved some heavy elements' by next to nothing, and Bi's in Bi₂Se₃ by over half.", "The line was fitted to shifts from −1.47 to +2.45 mm/s, so one outside that range may be further off."], "caution": "Some of these results are doubtful; see the notes after them.", "values": {"sites": {"Au": {"isomer_shift_mm_per_s": null, "quadrupole_splitting_mm_per_s": 0.03}}}, "structure": {"cell": {"a": 4.447, "c": 7.113}, "sites": [["La", "1a", 0, 0, 0], ["Au", "1b", 0, 0, 0.5], ["Al", "1c", 0.5, 0.5, 0], ["Al", "4i", 0, 0.5, 0.2992]], "relaxed_in": "r²SCAN", "starting_structure": "a guess, made by putting other elements into a known structure and scaling its cell"}, "ground_state": {"method": "r²SCAN", "program": "dft", "energy_above_hull_meV_per_atom": 185, "magnetic_order": "none"}, "notes_on_the_results": {"notes": ["The parameters are for atoms at rest. Velocities are for the γ ray of 77.3 keV. The splitting has the sign of eQVzz, for the ground level's tabulated quadrupole moment Q of +547 mb (Stone, IAEA, INDC(NDS)-0833, 2021).", "At Au the isomer shift comes out as +4.26 mm/s.", "At Au, a coarser mesh of k-points changes the quadrupole splitting by 0.02 mm/s.", "So its gradient, in 10²¹ V/m², isn't given as a value: Vzz = +0.30 along c and η = 0.", "By Löwdin's projections in the DFT code, Au's d orbitals hold 9.47 electrons, and dxy + dx²−y² − (dxz + dyz)/2 − dz² is −0.02, with z along the axis of Vzz. These counts move charge from anions to cations, so they compare only between sites with like neighbours, and to about 0.03 electron. A positive imbalance makes Vzz more positive, but uneven p orbitals, which aren't counted, often outweigh it.", "The isomer shift is against a source in Pt, from the density at the nucleus by a straight line that is fitted to the measured shifts of 12 sites. It misses those by nearly a fifth of their range, so the shift isn't given as a value."]}, "run_times": {"this_property": ["r²SCAN single point with electric field gradients (7 atoms, 2,592 k-points): 57 s on 4 vCPUs (Intel Xeon).", "r²SCAN single point with electric field gradients on a coarser k-mesh as a check (7 atoms, 1,372 k-points): 24 s on 4 vCPUs (Intel Xeon).", "r²SCAN single point (7 atoms, 640 k-points): 11 s on 4 vCPUs (AMD EPYC).", "Together these used 6.1 vCPU-minutes."]}}